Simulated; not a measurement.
{"material": "TaAl₃ on SiGe(001)", "family": "metallic compounds on silicon and germanium", "design": {"semiconductor": "SiGe", "face": "(001)", "contact": "TaAl3"}, "name": "TaAl₃ on SiGe(001)", "semiconductor": "SiGe", "semiconductor_face": "(001)", "contact": "TaAl3", "contact_structure": "relaxed from COD 4312726", "contact_space_group": "I4/mmm", "spin": "none, so any magnetic order is left out", "terminating_element": null, "segregated_element": null, "method": "Periodic cells of alternating semiconductor and contact, each with two interfaces and its own orientation of the contact, which takes the strain. The learned potential PET-MAD chose each cell's endings and arrangement. Our DFT code then relaxed all but the semiconductor's middle in r²SCAN (PAW, 480 eV). A barrier joins r²SCAN's Fermi level to the bulk's HSE06 band edges through the electrostatic potential in that middle, with spin–orbit coupling in the valence edge. It and the interface energy are means of the cell's two interfaces. The interface energy is against the bulk semiconductor and the strained contact, whose strain energy is the learned potential's, at the chemical potentials given, which are in the middle of any range that is left free, and against the pure element for any added atoms. That with no reservoir has each cell at the potentials that favour it least, of those that the two crystals allow. A relaxation has settled once its forces are under 0.12 eV/Å and the next step promises under 0.03 eV, or once they are under 0.35 eV/Å and two steps have gained under 0.03 eV.", "check_against_measurements": {"summary": "This method failed its comparison with measurements on such contacts. Against published barriers of 12 compound contacts on Si and Ge, half of them sputtered nitrides and most with one reading, it was 0.30 eV off (root mean square). The difference between two contacts was 0.36 eV off, which is worse than the 0.26 eV of predicting none, and had the right sign in only 7 of 18 pairs that differ by 0.2 eV or more. Three of the nitrides, including the worst miss, had an amorphous layer at the interface, which the calculation lacks, but it fails without them too. SiGe and interface energies are unchecked. So these values are this method's, and aren't known to be a real contact's.", "properties": {}}, "notes": ["with one cell, the barrier is that of the arrangement found, and another search could give a different one", "every interface is clean and at 0 K; the search lets the outer 3 to 4 Å of each crystal mix, which for a reactive metal can take up most or all of the contact, as that may be only 11 Å thick", "the search is short and can miss the lowest arrangement, and the barriers have no image lowering or band bending", "the k-mesh is shifted to leave out the zone's centre, so states at a band's very edge aren't sampled; a negative barrier means that the Fermi level lies in the band, and its size is rough", "VASP supplied the band edges' small steps from the k-mesh to the true extrema, and the spin–orbit shift", "SiGe is an ordered crystal, which stands for the alloy with equal parts"], "electron_barrier_eV": 0.47, "hole_barrier_eV": 0.56, "hse06_band_gap_eV": 1.03, "interface_energy_J_per_m2": 1.1, "interface_energy_with_no_reservoir_J_per_m2": 1.36, "values_are": "means over the cells", "cells_without_a_result": 0, "barrier_standard_error_eV": 0.14, "barrier_standard_error_is": "from the 0.14 eV by which such a contact's cells usually scatter", "chemical_potentials_against_the_elements_eV": {"Si": 0.01, "Ge": 0.01, "Ta": -0.75, "Al": -0.24}, "cells": [{"contact_face": "(001)", "contact_strains_percent": [2.2, 2.2], "area_angstrom2": 61.5, "formula": "Al44Ge32Si32Ta12", "electron_barrier_eV": 0.47, "hole_barrier_eV": 0.56, "interface_energy_J_per_m2": 1.1, "rough_electron_barriers_at_the_semiconductors_upper_and_lower_faces_from_the_field_in_its_middle_eV": [0.52, 0.42], "k_mesh": [4, 4, 1], "largest_force_eV_per_angstrom": 0.112, "relaxation_settled": true, "thickest_mixed_layer_angstrom": 0.0, "contact_atoms": 56, "contact_atoms_over_3.6_angstrom_from_the_semiconductors": 40, "structure_from_the_learned_potential": {"lattice_angstrom": [[7.841, 0.0, 0.0], [0.0, 7.841, 0.0], [-3.928, -1.976, 36.935]], "species": ["Al", "Al", "Al", "Al", "Ta", "Ta", "Ta", "Ta", "Al", "Al", "Al", "Al", "Al", "Al", "Al", "Al", "Ge", "Ge", "Ge", "Ge", "Si", "Si", "Si", "Si", "Ge", "Ge", "Ge", "Ge", "Si", "Si", "Si", "Si", "Ge", "Ge", "Ge", "Ge", "Si", "Si", "Si", "Si", "Ge", "Ge", "Ge", "Ge", "Si", "Si", "Si", "Si", "Ge", "Ge", "Ge", "Ge", "Si", "Si", "Si", "Si", "Ge", "Ge", "Ge", "Ge", "Si", "Si", "Si", "Si", "Ge", "Ge", "Ge", "Ge", "Si", "Si", "Si", "Si", "Ge", "Ge", "Ge", "Ge", "Si", "Si", "Si", "Si", "Al", "Al", "Al", "Al", "Al", "Al", "Al", "Al", "Ta", "Ta", "Ta", "Ta", "Al", "Al", "Al", "Al", "Al", "Al", "Al", "Al", "Al", "Al", "Al", "Al", "Ta", "Ta", "Ta", "Ta", "Al", "Al", "Al", "Al", "Al", "Al", "Al", "Al", "Al", "Al", "Al", "Al"], "cartesian_positions_angstrom": [[7.843, 5.887, -14.343], [3.922, 1.966, -14.343], [7.843, 1.966, -14.344], [3.922, 5.887, -14.343], [5.882, 3.927, -14.212], [1.961, 3.927, -14.212], [5.882, 7.847, -14.212], [1.961, 7.847, -14.212], [1.959, 1.967, -12.342], [5.88, 5.887, -12.342], [5.88, 1.967, -12.342], [1.959, 5.887, -12.342], [7.843, 3.925, -12.16], [7.843, 7.846, -12.16], [3.922, 3.925, -12.16], [3.922, 7.846, -12.16], [3.921, 5.883, -10.468], [7.842, 1.963, -10.468], [7.842, 5.883, -10.468], [3.921, 1.962, -10.468], [5.882, 1.964, -9.027], [5.882, 5.886, -9.027], [1.961, 5.886, -9.027], [1.961, 1.964, -9.027], [5.882, 3.924, -7.633], [1.962, 3.924, -7.634], [5.882, 7.844, -7.632], [1.962, 7.844, -7.633], [3.92, 3.922, -6.244], [3.92, 0.001, -6.244], [0.001, 3.922, -6.244], [0.001, 0.001, -6.244], [3.921, 5.881, -4.852], [3.921, 1.96, -4.852], [0.0, 5.881, -4.852], [0.0, 1.96, -4.852], [5.881, 1.96, -3.465], [5.881, 5.881, -3.465], [1.96, 1.96, -3.465], [1.96, 5.881, -3.465], [5.881, 3.921, -2.079], [5.881, 0.0, -2.079], [1.96, 3.921, -2.079], [1.96, 0.0, -2.079], [0.0, 0.0, -0.693], [0.0, 3.921, -0.693], [3.921, 0.0, -0.693], [3.921, 3.921, -0.693], [0.0, 1.96, 0.693], [0.0, 5.881, 0.693], [3.921, 1.96, 0.693], [3.921, 5.881, 0.693], [1.96, 5.881, 2.079], [1.96, 1.96, 2.079], [5.881, 5.881, 2.079], [5.881, 1.96, 2.079], [1.96, 0.0, 3.465], [1.96, 3.921, 3.465], [5.881, 0.0, 3.465], [5.881, 3.921, 3.465], [3.921, 3.921, 4.852], [3.921, 0.0, 4.852], [7.841, 3.921, 4.852], [7.841, 0.0, 4.852], [3.921, 5.88, 6.246], [3.921, 1.959, 6.246], [7.842, 5.88, 6.246], [7.841, 1.959, 6.246], [1.96, 1.955, 7.636], [5.881, 1.955, 7.636], [1.96, 5.876, 7.636], [5.881, 5.876, 7.636], [1.96, 7.836, 9.027], [5.88, 3.915, 9.027], [1.96, 3.915, 9.027], [5.88, 7.836, 9.028], [3.918, 3.916, 10.52], [7.839, 3.916, 10.52], [3.918, 7.836, 10.52], [7.839, 7.836, 10.52], [7.836, 5.873, 12.137], [3.916, 1.952, 12.137], [7.836, 1.953, 12.137], [3.916, 5.873, 12.137], [5.877, 7.831, 12.318], [1.956, 7.831, 12.318], [5.877, 3.911, 12.318], [1.956, 3.911, 12.318], [5.877, 1.953, 14.224], [1.956, 1.953, 14.224], [1.956, 5.873, 14.224], [5.877, 5.873, 14.224], [3.918, 3.912, 14.33], [7.838, 7.833, 14.33], [7.838, 3.912, 14.33], [3.918, 7.833, 14.33], [-0.004, 5.874, 16.375], [-0.004, 1.954, 16.375], [3.917, 5.874, 16.375], [3.917, 1.954, 16.375], [5.876, 3.912, 16.38], [5.876, 7.833, 16.38], [1.955, 3.912, 16.38], [1.955, 7.833, 16.38], [3.915, 7.834, 18.469], [3.915, 3.914, 18.469], [-0.006, 7.834, 18.469], [-0.006, 3.914, 18.469], [5.877, 5.872, 18.467], [5.877, 1.952, 18.467], [1.956, 5.872, 18.467], [1.956, 1.952, 18.467], [5.876, 7.833, 20.55], [5.876, 3.912, 20.55], [1.956, 7.833, 20.55], [1.956, 3.912, 20.55], [3.915, 5.871, 20.554], [3.915, 1.95, 20.554], [-0.006, 5.871, 20.554], [-0.006, 1.95, 20.554]]}, "structure_relaxed_in_r2scan": {"lattice_angstrom": [[7.841, 0.0, 0.0], [0.0, 7.841, 0.0], [-3.926, -1.971, 37.042]], "species": ["Al", "Al", "Al", "Al", "Ta", "Ta", "Ta", "Ta", "Al", "Al", "Al", "Al", "Al", "Al", "Al", "Al", "Ge", "Ge", "Ge", "Ge", "Si", "Si", "Si", "Si", "Ge", "Ge", "Ge", "Ge", "Si", "Si", "Si", "Si", "Ge", "Ge", "Ge", "Ge", "Si", "Si", "Si", "Si", "Ge", "Ge", "Ge", "Ge", "Si", "Si", "Si", "Si", "Ge", "Ge", "Ge", "Ge", "Si", "Si", "Si", "Si", "Ge", "Ge", "Ge", "Ge", "Si", "Si", "Si", "Si", "Ge", "Ge", "Ge", "Ge", "Si", "Si", "Si", "Si", "Ge", "Ge", "Ge", "Ge", "Si", "Si", "Si", "Si", "Al", "Al", "Al", "Al", "Al", "Al", "Al", "Al", "Ta", "Ta", "Ta", "Ta", "Al", "Al", "Al", "Al", "Al", "Al", "Al", "Al", "Al", "Al", "Al", "Al", "Ta", "Ta", "Ta", "Ta", "Al", "Al", "Al", "Al", "Al", "Al", "Al", "Al", "Al", "Al", "Al", "Al"], "cartesian_positions_angstrom": [[7.843, 5.885, -14.378], [3.922, 1.964, -14.378], [7.843, 1.964, -14.378], [3.922, 5.885, -14.378], [5.883, 3.924, -14.302], [1.962, 3.924, -14.302], [5.883, 7.845, -14.302], [1.962, 7.845, -14.302], [1.962, 1.964, -12.369], [5.882, 5.885, -12.369], [5.882, 1.964, -12.369], [1.962, 5.885, -12.369], [7.842, 3.924, -12.162], [7.842, 7.845, -12.162], [3.921, 3.924, -12.162], [3.921, 7.845, -12.162], [3.921, 5.883, -10.489], [7.842, 1.963, -10.489], [7.842, 5.883, -10.489], [3.921, 1.963, -10.489], [5.882, 1.963, -9.004], [5.882, 5.884, -9.004], [1.961, 5.884, -9.004], [1.961, 1.963, -9.004], [5.881, 3.923, -7.62], [1.96, 3.923, -7.62], [5.881, 7.843, -7.62], [1.96, 7.844, -7.62], [3.92, 3.921, -6.241], [3.92, 0.0, -6.24], [-0.0, 3.921, -6.241], [-0.0, 0.0, -6.241], [3.921, 5.881, -4.852], [3.921, 1.96, -4.852], [0.0, 5.881, -4.852], [0.0, 1.96, -4.852], [5.881, 1.96, -3.465], [5.881, 5.881, -3.465], [1.96, 1.96, -3.465], [1.96, 5.881, -3.465], [5.881, 3.921, -2.079], [5.881, 0.0, -2.079], [1.96, 3.921, -2.079], [1.96, 0.0, -2.079], [0.0, 0.0, -0.693], [0.0, 3.921, -0.693], [3.921, 0.0, -0.693], [3.921, 3.921, -0.693], [0.0, 1.96, 0.693], [0.0, 5.881, 0.693], [3.921, 1.96, 0.693], [3.921, 5.881, 0.693], [1.96, 5.881, 2.079], [1.96, 1.96, 2.079], [5.881, 5.881, 2.079], [5.881, 1.96, 2.079], [1.96, 0.0, 3.465], [1.96, 3.921, 3.465], [5.881, 0.0, 3.465], [5.881, 3.921, 3.465], [3.921, 3.921, 4.852], [3.921, 0.0, 4.852], [7.841, 3.921, 4.852], [7.841, 0.0, 4.852], [3.921, 5.88, 6.241], [3.921, 1.96, 6.241], [7.842, 5.88, 6.241], [7.842, 1.96, 6.241], [1.96, 1.957, 7.618], [5.881, 1.957, 7.618], [1.96, 5.878, 7.618], [5.881, 5.878, 7.618], [1.96, 7.837, 9.004], [5.88, 3.917, 9.004], [1.96, 3.917, 9.004], [5.88, 7.837, 9.004], [3.919, 3.915, 10.514], [7.84, 3.915, 10.514], [3.919, 7.835, 10.514], [7.84, 7.835, 10.514], [7.838, 5.874, 12.11], [3.918, 1.954, 12.11], [7.838, 1.954, 12.11], [3.918, 5.874, 12.11], [5.878, 7.834, 12.307], [1.958, 7.834, 12.307], [5.878, 3.914, 12.307], [1.958, 3.914, 12.307], [5.878, 1.954, 14.247], [1.957, 1.954, 14.247], [1.957, 5.874, 14.247], [5.878, 5.874, 14.247], [3.918, 3.914, 14.334], [7.838, 7.835, 14.334], [7.838, 3.914, 14.334], [3.918, 7.835, 14.334], [-0.003, 5.874, 16.388], [-0.003, 1.953, 16.388], [3.918, 5.874, 16.388], [3.918, 1.953, 16.388], [5.878, 3.914, 16.38], [5.878, 7.834, 16.38], [1.958, 3.914, 16.38], [1.958, 7.834, 16.38], [3.917, 7.834, 18.489], [3.917, 3.914, 18.489], [-0.003, 7.834, 18.489], [-0.003, 3.914, 18.489], [5.878, 5.874, 18.495], [5.878, 1.953, 18.495], [1.957, 5.874, 18.495], [1.957, 1.953, 18.495], [5.877, 7.834, 20.605], [5.877, 3.913, 20.605], [1.957, 7.834, 20.605], [1.957, 3.913, 20.605], [3.917, 5.873, 20.598], [3.917, 1.953, 20.598], [-0.004, 5.873, 20.598], [-0.004, 1.953, 20.598]]}}], "notes_on_the_results": {"notes": ["the search could add or remove atoms at the chemical potentials given, as if from a reservoir, and the interface energy includes what that gained; had the two crystals been their only source, with pure elements left over, the same cells would give 1.36 J/m², or less if those elements reacted in turn"]}, "run_times": ["structure search with the learned potential PET-MAD, 2 runs (120 to 165 atoms): 534 to 747 s each on 16 vCPUs (AMD EPYC).", "r²SCAN relaxation in our DFT code (120 atoms): 147 s on 16 vCPUs (Intel Xeon).", "r²SCAN single point in our DFT code (120 atoms): 934 s on 16 vCPUs (Intel Xeon)."]}